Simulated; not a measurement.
{"formula": "HgCd2Te2Se", "space_group": "Cmc2_1", "property": "second-order optical susceptibility", "method": {"name": "r²SCAN perturbation theory to third order, for the electrons at low frequency with the ions held, on the structure from r²SCAN+rVV10", "program": "The DFT code, with our own scripts for the figures over directions", "known_error": "The error of these figures isn't known, since our tests against measurement counted no such run."}, "notes": ["The response has local fields but no excitons, and keeps r²SCAN's own gap, which is about 0.6 eV on its k-mesh, though a mesh can miss the band edges.", "The values leave out spin–orbit coupling.", "The remaining notes are on the crystal's structure and ground state.", "Without spin–orbit coupling, a narrow gap in r²SCAN+rVV10 of a compound of Sb, Te, Hg or Tl can be too wide as well as too narrow.", "With spin–orbit coupling a gap in r²SCAN+rVV10 is usually too narrow, so it needn't be nearer the real one than the gap without."], "caution": "Some of these results are doubtful; see the notes after them.", "values": {"powder_d_pm_per_V": null, "largest_d_with_pump_and_harmonic_polarised_alike_pm_per_V": null}, "structure": {"cell": {"a": 13.528, "b": 7.801, "c": 7.404}, "sites": [["Hg", "4a", 0, 0.1631, 0], ["Cd", "8b", 0.158, 0.3232, 0.4751], ["Te", "8b", 0.1656, 0.3336, 0.8561], ["Se", "4a", 0, 0.1575, 0.361]], "relaxed_in": "r²SCAN+rVV10", "starting_structure": "a calculated one from the Alexandria database"}, "ground_state": {"method": "r²SCAN+rVV10", "program": "dft", "energy_above_hull_meV_per_atom": 35, "magnetic_order": "none"}, "notes_on_the_results": {"notes": ["This run failed a check, so its figures are only in these notes, as calculated, and aren't given as values. In r²SCAN+rVV10 the least direct gap is only 0.59 eV, under our limit of 0.7 eV, below which a response of third order depends strongly on the gap, and may not be converged.", "d = χ⁽²⁾/2 in pm/V, with x, y and z along a, b and c: d₃₃ = +149, d₃₂ = −49.9, d₃₁ = −44.7, and symmetry gives the rest.", "Kurtz and Perry's root mean square over orientations, as for a powder, is 66.6 pm/V. With the pump and its harmonic polarised alike, d reaches 149 pm/V, along c.", "The electrons' refractive index at low frequency is 2.901 for light polarised along a, 2.903 along b and 2.933 along c. Miller's ratio, the powder's d over the cube of the mean susceptibility of 7.48, is 0.159 pm/V. The run bounds its own numerical error at 0.18 pm/V in an entry of d."]}, "run_times": {"this_property": ["r²SCAN DFPT Raman tensors and χ⁽²⁾ with their ground state (12 atoms, 3×3×3 k-mesh, 6×6×6 k-mesh for the density and further k-points of its own for the field's response): 66 min on 16 vCPUs (AMD EPYC)."]}}